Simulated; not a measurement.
{"formula": "Ag2CdSnTe4", "space_group": "I-42m", "property": "surface energy and band edges", "of": {"face": "(1 1 0)", "termination": "half a plane of Ag2Te2, with CdSnTe2 at 2.25 Å beneath it as cut"}, "method": {"name": "r²SCAN+rVV10 on a slab", "program": "dft"}, "notes": ["The cut leaves half of one plane on each side, and a face that ends in a whole plane can have very different values.", "The cut breaks 6.8 Ag–Te (2.76 Å) and 3.4 Cd–Te (2.85 Å) bonds per nm², for the two new faces together.", "The slab is bare and stoichiometric. A learned potential (PET-OMat) chose its cut and starting positions, from which r²SCAN+rVV10 relaxed it.", "The values leave out spin–orbit coupling.", "The remaining notes are on the crystal's structure and ground state.", "r²SCAN+rVV10 puts Cu's and Ag's filled d levels too high, so such a compound's gap is typically 0.6 to 1.1 eV too narrow, and can close.", "With spin–orbit coupling a gap in r²SCAN+rVV10 is usually too narrow, so it needn't be nearer the real one than the gap without."], "caution": "Some of these results are doubtful; see the notes after them.", "structure": {"cell": {"a": 6.414, "c": 12.947}, "sites": [["Ag", "4d", 0, 0.5, 0.25], ["Cd", "2a", 0, 0, 0], ["Sn", "2b", 0, 0, 0.5], ["Te", "8i", 0.2458, 0.2458, 0.3713]], "relaxed_in": "r²SCAN+rVV10", "starting_structure": "a calculated one, made by putting other elements into a structure from the Materials Project or the Crystallography Open Database and relaxing it with the learned potential PET-OMat", "slab": {"atoms": 24, "thickness_A": 13.6, "surface_cell": {"a": 7.9, "b": 7.9, "gamma": 110.0}}}, "values": {"surface_energy_J_per_m2": null, "ionisation_energy_eV": null, "electron_affinity_eV": null}, "ground_state": {"method": "r²SCAN+rVV10", "program": "dft", "energy_above_hull_meV_per_atom": 26, "magnetic_order": "none"}, "notes_on_the_results": {"notes": ["More than 3.5 Å below the face, neighbouring atoms move 0.5 Å against each other as the slab relaxes, so it may no longer be a piece of this crystal. So its figures are unreliable, and none is given as a value."], "on_the_method": {"known_error": "None applies, since it gives no value."}}, "run_times": {"this_property": ["The learned potential PET-OMat, first guess at the structure, which DFT may not use (8 atoms): 13 s on 4 vCPUs (Intel Xeon).", "The learned potential PET-OMat, screening and relaxations of candidate slabs, 3 runs (at most 128 atoms): from 27 s (1 face) to 3.2 min (13 faces) on 16 vCPUs, summing to 4.8 min.", "r²SCAN+rVV10 relaxation in a fixed cell (16 atoms, 16 k-points, cell with vacuum, 5 steps): 1.7 min on 4 vCPUs (Intel Xeon).", "r²SCAN+rVV10 relaxation in a fixed cell, 6 runs (cell with vacuum): from 45 s (24 atoms, 16 k-points, 6 steps) to 3.0 min (48 atoms, 8 k-points, 8 steps) on 16 vCPUs (AMD EPYC), summing to 10 min.", "r²SCAN+rVV10 single point, 5 runs: from 20 s (8 atoms, 128 k-points) to 53 s (16 atoms, 60 k-points) on 4 vCPUs, summing to 2.6 min.", "r²SCAN+rVV10 single point, 9 runs: from 21 s (24 atoms, 9 k-points, cell with vacuum) to 2.4 min (40 atoms, 49 k-points, cell with vacuum) on 16 vCPUs (AMD EPYC), summing to 10 min.", "r²SCAN+rVV10 single point with band energies (24 atoms, 25 k-points, bands at 16 k-points, cell with vacuum): 50 s on 16 vCPUs (AMD EPYC).", "r²SCAN+rVV10 single point with band energies (8 atoms, 75 k-points, bands at 1 k-point): 12 s on 4 vCPUs (AMD EPYC).", "HSE06 single point with band energies, 2 runs (8 atoms, 75 k-points): 36 s (bands at 3 k-points) and 47 s (bands at 1 k-point) on 16 vCPUs (AMD EPYC).", "HSE06 single point, 3 runs: from 58 s (8 atoms, 75 k-points) to 21 min (24 atoms, 9 k-points, cell with vacuum) on 16 vCPUs (AMD EPYC), summing to 26 min.", "Together these used 15 vCPU-hours.", "These runs were for 4 cuts of its faces together."]}}